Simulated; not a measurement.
{"film": "amorphous InGaZnO₄ of low density (5.53 g/cm³)", "defect": "one H in an oxygen vacancy", "method": "Plane-wave PAW DFT in VASP 6.6.1, with the potentials In_d, Ga_d_GW, Zn, O and H, at 450 eV, in a periodic amorphous cell of about 72 metal atoms, made self-consistent at the one k-point (¼, ¼, ¼). Each run begins with a rough one in PBEsol, which in a charged cell gives a BRMIX warning, as it starts from neutral atoms. Every run is a single point at a structure that r²SCAN relaxed in our DFT code, in a cell that a learned potential had quenched. A defect's structure is a minimum from a search about one site. It needn't be the lowest there, nor its charge the stable one. The cell has one defect for about 100 O, and a uniform background cancels any charge. Its O are matched to the perfect film's by the least movement, which also names any vacant site, and a distance from the defect is from the nearest of that site and its H. r²SCAN and LAK are meta-GGAs, and HSE06 is a screened hybrid. A hyperfine coupling, as ESR or ENDOR sees it, is between the cell's one unpaired electron and a nucleus, with the atoms at rest, scalar relativity and no spin–orbit coupling. It has an isotropic (Fermi contact) part and a dipolar one, and its principal values include both. The core's polarisation is included for O, and left out for the metals. The nuclear g-factors are 5.586 for ¹H, −0.758 for ¹⁷O, 1.231 for ¹¹⁵In, 1.344 for ⁶⁹Ga and 0.350 for ⁶⁷Zn, from PySCF's table. An atom's spin is that within its own sphere, so the atoms' spins add up to less than one, and H's small sphere holds only about 37% of a neutral H atom's. The spread is the share of the atoms over which the spin lies, by the participation ratio of their spins' sizes. The pattern's standard deviation is that in field of all the ESR lines together, resolved splittings included, from the couplings of all the cell's In, Ga and H, taken as those isotopes, over all directions, at a g of 2 and in a much greater field. It isn't one line's width, and where one nucleus gives most of it, ESR may see separate lines. In, Ga and Zn count as bonded to O within 2.65, 2.35 and 2.5 Å, and to H within 2.45, 2.2 and 2.25, and H to O within 1.3.", "film's_making": "The film is modelled by 8 cubic, periodic and stoichiometric cells of 168 atoms, with no surface and no hydrogen of their own. A learned potential cooled each from a melt, at 10 K/ps from 1,900 to 700 K, in a swollen box that it then released, which left it less dense, with wider voids. r²SCAN relaxed the cells to zero pressure, though a cube keeps a shear stress of about 1 GPa, and aged them: it put a vacancy (neutral, and +2) or a proton at each O, or a hydride beside each metal atom, relaxed, undid that and relaxed again, and kept any form that was over 0.04 eV lower with no O–O or metal–metal bond. A wider search can still find lower ones. A sputtered or ALD film isn't made so, and its structure may differ.", "known_errors": "Such a form is almost never the stable one, and many sites have none. Of about 2,100, 99% lay over the mean of the two neighbouring charges in HSE06, and a neutral H atom by 1.7 to 3.2 eV. In eight small radicals in r²SCAN, each element's largest principal values were on average within 3% of those of PySCF with all electrons. In another, whose spin lies in a p orbital of O, r²SCAN's isotropic part there was 50% too large, and HSE06's 4%. At a Zn with spin in its d shell, the core's term that is left out can exceed the isotropic coupling. In six defects' cells in r²SCAN, four k-points moved the largest isotropic coupling by at most 3%, though in three the gap closed, so a larger cell, which wasn't tried, might not hold the electron so. LAK's and HSE06's values are at r²SCAN's structure, and would differ at their own. No second code has repeated a film.", "lab_check": "Against the largest principal values at ten nuclei, of interstitial Zn in ZnSe, H in CaF₂, muonium in MgO and the radicals ZnH, GaO and InO, HSE06's median miss was 5%, with eight within 30%, which passes our bars of 15% and three quarters. r²SCAN's was 5%, and LAK's 6%. But the only Ga and In among them, in GaO and InO, were 46 and 68% too small in HSE06, 30 and 44% in r²SCAN, and 10 and 12% in LAK. We found no measured coupling of a vacancy, or in a film.", "series": "Hyperfine couplings: single H atoms in oxygen vacancies in amorphous InGaZnO₄ of low density (5.53 g/cm³)", "cell": {"name": "cell 5, site 152, from a later search", "atoms_with_no_defect": "In24 Ga24 Zn24 O96", "side_Å": 13.09, "film's_density_g/cm³": 5.53}, "charge": "0", "hydrogen_is": "H on metal", "metals_about_the_vacant_site_in_the_perfect_film": "In2Zn", "atoms_within_4_Å_of_the_defect_or_described_below,_by_their_numbers_in_this_cell,_xyz_in_Å": "the vacant site: 0.43 -0.18 -0.17; H 167: 0.00 0.00 0.00; Zn 54: 0.38 1.69 -0.48; In 7: -0.84 -0.88 1.42; In 1: 2.18 -1.03 -1.18; O 81: 2.66 -0.93 0.93; O 76: 0.49 1.33 -2.40; O 164: -1.43 2.49 -0.48; O 142: -2.69 0.12 1.08; O 154: -0.09 0.25 2.92; O 107: -1.01 -2.04 -2.09; O 140: 1.77 2.52 0.52; Ga 26: -2.89 1.40 -0.18; In 5: 1.80 0.97 2.53; O 119: 1.58 -3.17 -0.66; Zn 60: -0.44 -3.26 -0.69; O 84: 0.63 -2.32 2.38; O 106: -1.59 -2.84 0.97; O 115: -2.98 0.56 -1.88; In 6: -1.46 1.60 -2.98; In 9: 2.29 -3.06 1.47; O 153: 3.24 1.65 -2.05; Zn 56: -2.89 -1.50 -2.06; In 23: 5.10 0.82 -2.32; O 126: 4.04 -1.13 -2.15", "about_this_form": ["In r²SCAN this form's highest filled level lies over the conduction edge or within 0.3 eV of it, so in a larger cell the band may take its electrons.", "The perfect film here is a lower form of the cell, to which the search for this defect led."], "electrons": "one more than O²⁻, OH⁻, H⁻ and H₂ need", "spin's_spread": {"r²SCAN": 0.023, "LAK": 0.022, "HSE06": 0.019}, "atom_with_the_most_spin_in_its_sphere": {"r²SCAN": "In 1", "LAK": "In 1", "HSE06": "In 1"}, "nuclei,_which_are_any_H_and_the_atoms_with_the_most_spin_or_contact_density": [{"nucleus": "¹H of atom 167", "neighbours_(and_how_many_O_each_metal_has)": "Zn at 1.80 Å (3 O), In at 1.87 Å (4 O); nearest O at 2.79 and 2.91 Å", "spin_in_s,_p_and_d": {"r²SCAN": "0.010 0.001 0.000", "LAK": "0.010 0.001 0.000", "HSE06": "0.009 0.001 0.000"}, "isotropic_coupling_MHz": {"r²SCAN": 41.4, "LAK": 39.1, "HSE06": 34.0}, "principal_values_MHz": {"r²SCAN": [37.2, 37.8, 49.3], "LAK": [34.7, 35.3, 47.2], "HSE06": [29.3, 29.9, 42.7]}}, {"nucleus": "¹¹⁵In of atom 1", "neighbours": "O at 2.10, 2.17 and 2.28 Å; nearest metal Zn at 3.33 Å", "from_the_defect_Å": 2.19, "in_the_perfect_film": "O at 2.06, 2.07, 2.10 and 2.18 Å; nearest metal In at 3.27 Å", "moved_from_there_Å": 0.31, "spin_in_s,_p_and_d": {"r²SCAN": "0.264 0.079 -0.006", "LAK": "0.279 0.082 -0.010", "HSE06": "0.306 0.075 -0.001"}, "isotropic_coupling_MHz": {"r²SCAN": 8593, "LAK": 9100, "HSE06": 8928}, "principal_values_MHz": {"r²SCAN": [8519, 8520, 8740], "LAK": [9015, 9017, 9267], "HSE06": [8848, 8853, 9082]}}, {"nucleus": "¹⁷O of atom 126", "neighbours_(and_how_many_O_each_metal_has)": "Ga at 1.83 Å (4 O), In at 2.10 Å (3 O), In at 2.23 Å (6 O)", "from_the_defect_Å": 4.22, "in_the_perfect_film": "Ga at 1.85 Å (4 O), In at 2.07 Å (4 O), In at 2.33 Å (6 O)", "moved_from_there_Å": 0.25, "spin_in_s,_p_and_d": {"r²SCAN": "0.009 0.057 0.000", "LAK": "0.008 0.062 0.000", "HSE06": "0.009 0.057 0.000"}, "isotropic_coupling_MHz": {"r²SCAN": -79, "LAK": -77, "HSE06": -82}, "principal_values_MHz": {"r²SCAN": [-68, -68, -102], "LAK": [-65, -65, -99], "HSE06": [-70, -70, -106]}}, {"nucleus": "¹⁷O of atom 81", "neighbours_(and_how_many_O_each_metal_has)": "In at 2.13 Å (5 O), In at 2.17 Å (3 O), In at 2.24 Å (5 O), In at 2.62 Å (6 O)", "from_the_defect_Å": 2.59, "in_the_perfect_film": "In at 2.09 Å (5 O), In at 2.10 Å (4 O), In at 2.26 Å (6 O)", "moved_from_there_Å": 0.29, "spin_in_s,_p_and_d": {"r²SCAN": "0.006 0.050 0.000", "LAK": "0.005 0.052 0.000", "HSE06": "0.006 0.053 0.000"}, "isotropic_coupling_MHz": {"r²SCAN": -49.4, "LAK": -49.2, "HSE06": -53.1}, "principal_values_MHz": {"r²SCAN": [-39.3, -39.4, -69.4], "LAK": [-39.7, -39.8, -68.1], "HSE06": [-42.2, -42.4, -74.6]}}, {"nucleus": "¹¹⁵In of atom 7", "neighbours": "O at 2.03, 2.14, 2.14 and 2.27 Å; H at 1.87 Å; nearest metal Zn at 3.19 Å", "from_the_defect_Å": 1.87, "in_the_perfect_film": "O at 2.03, 2.08, 2.14, 2.15 and 2.26 Å; nearest metal Zn at 3.14 Å", "moved_from_there_Å": 0.1, "spin_in_s,_p_and_d": {"r²SCAN": "0.005 0.009 0.002", "LAK": "0.005 0.010 0.001", "HSE06": "0.006 0.009 0.002"}, "isotropic_coupling_MHz": {"r²SCAN": 150, "LAK": 152, "HSE06": 163}, "principal_values_MHz": {"r²SCAN": [140, 140, 171], "LAK": [141, 142, 173], "HSE06": [152, 153, 184]}}, {"nucleus": "¹¹⁵In of atom 6", "neighbours": "O at 2.05, 2.09, 2.11, 2.15 and 2.49 Å; nearest metal Ga at 3.04 Å", "from_the_defect_Å": 3.69, "in_the_perfect_film": "O at 2.04, 2.10, 2.12, 2.17, 2.51 and 2.54 Å; nearest metal Ga at 3.06 Å", "moved_from_there_Å": 0.02, "spin_in_s,_p_and_d": {"r²SCAN": "0.002 0.001 0.000", "LAK": "0.002 0.001 0.000", "HSE06": "0.002 0.001 0.000"}, "isotropic_coupling_MHz": {"r²SCAN": 69.2, "LAK": 52.7, "HSE06": 55.4}, "principal_values_MHz": {"r²SCAN": [67.8, 68.0, 71.8], "LAK": [51.2, 51.4, 55.5], "HSE06": [53.9, 54.2, 58.1]}}, {"nucleus": "¹¹⁵In of atom 23", "neighbours": "O at 2.06, 2.15, 2.20, 2.22, 2.23 and 2.23 Å; nearest metal Zn at 3.07 Å", "from_the_defect_Å": 5.24, "in_the_perfect_film": "O at 2.05, 2.15, 2.19, 2.21, 2.24 and 2.33 Å; nearest metal Zn at 3.05 Å", "moved_from_there_Å": 0.04, "spin_in_s,_p_and_d": {"r²SCAN": "0.002 0.000 0.001", "LAK": "0.001 0.000 0.001", "HSE06": "0.002 0.000 0.001"}, "isotropic_coupling_MHz": {"r²SCAN": 61.0, "LAK": 37.3, "HSE06": 52.1}, "principal_values_MHz": {"r²SCAN": [60.1, 60.6, 62.3], "LAK": [36.4, 36.8, 38.7], "HSE06": [51.2, 51.7, 53.4]}}], "ESR_pattern's_standard_deviation_mT": {"whole": {"r²SCAN": 882.0, "LAK": 934.0, "HSE06": 916.3}, "without_the_nucleus_that_adds_most": {"r²SCAN": 20.3, "LAK": 18.0, "HSE06": 19.6}}, "run_times": ["r²SCAN single point with spin, and hyperfine couplings, in VASP (168 atoms): 1,589 s on 16 vCPUs (AMD EPYC).", "LAK single point with spin, and hyperfine couplings, in VASP (168 atoms): 2,393 s on 16 vCPUs (AMD EPYC).", "HSE06 single point with spin, and hyperfine couplings, in VASP (168 atoms): 5,308 s on 32 vCPUs (AMD EPYC)."]}